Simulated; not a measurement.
{"title": "First ligand exchange, on amorphous SiO₂ with 4.1 OH per nm²: SiMe₃(NC₄H₈) binds at O–H and loses Me as CH₄", "sort": "first ligand exchange", "process": "Steps of this sort occur in an inhibitor's adsorption for area-selective deposition. These molecules and this surface are one of many combinations that were calculated for comparison, and need not be a working process.", "equation": "O–H* + SiMe₃(NC₄H₈) → O–SiMe₂(NC₄H₈)* + CH₄", "notation": "A star marks what is bound to the surface. Me is methyl and NC₄H₈ is pyrrolidino.", "surface": "amorphous SiO₂ with 4.1 OH per nm²", "molecules": ["SiMe₃(NC₄H₈), trimethyl(pyrrolidino)silane", "CH₄, methane"], "series": [{"series": "on several surfaces: SiMe₃(NC₄H₈) binds at X–H and loses Me as CH₄", "what_changes": "the surface", "here": "amorphous SiO₂ with 4.1 OH per nm²"}, {"series": "on amorphous SiO₂ with 4.1 OH per nm²: a precursor of Si binds at O–H and loses Me as CH₄", "what_changes": "the rest of the precursor", "here": "SiMe₃(NC₄H₈)"}, {"series": "on amorphous SiO₂ with 4.1 OH per nm²: SiMe₃(NC₄H₈) binds at O–H and loses L as HL", "what_changes": "which ligand L reacts", "here": "Me"}], "method": {"slab": "The slab was cut from a glass that the learned potential PET-MAD-S 1.6 quenched from the melt, and that r²SCAN+rVV10 relaxed to zero stress. Its lower part is held, and the cut bonds there are capped with H or OH. That potential chose which silanols to condense, and annealed the top, and r²SCAN+rVV10 then chose among several forms. This is one patch of 1.5 nm² of one glass, whose sites differ from each other and from other patches'. It has strained small rings, and hollows about 5 Å deep. For this record DFT relaxed all but the 34 held atoms of the slab's 101 (Si₂₉H₁₂O₆₀), in a periodic cell of 12.05 by 12.04 Å at 91° (1.45 nm²) that is 27.5 Å high.", "dft": "Plane-wave PAW DFT in our DFT code, with a cutoff of 540 eV (around which the plane waves fade out), the Γ point alone, Gaussian smearing of 0.01 eV and a dipole correction. Each gas is one molecule in a box, at the same cutoff. Structures were converged on r²SCAN+rVV10's own forces, to 0.03 eV/Å unless a doubt says otherwise, by our optimiser, in which a learned potential only chooses the next point. Each energy is then a single point with a search for lower electronic states, magnetic ones included. The values in HSE06-D3(BJ), rev-vdW-DF2, RPBE and ωB97M-V are such single points on r²SCAN+rVV10's structures, and not those methods' own minima or saddles. RPBE has no dispersion term, so can put a state that dispersion binds, as it does a large adsorbed molecule, far too high.", "search": "Paths were searched with the potential PET-MAD (PET-MAD-S 1.6, learned from r²SCAN without spin), with D3(BJ) added. From 14 choices of reacting atoms it relaxed 224 poses with the bonds half made, tried to climb from 32 of them to saddles, and drove the bonds from 20 other starts, and found 50 paths, repeats included. The choices were of these sorts: at an OH bonded to one Si, with that group's own hydrogen; at an OH bonded to one Si, whose proton is passed on by an OH bonded to one Si. A second learned potential made 191 further searches for saddles and relaxed 200 poses of the adsorbed gas. The path that is given began as the second potential's proposal. 3 of the lowest paths were then tried in DFT. The record gives one that runs downhill from the gas if there is one, and otherwise the lowest, preferring those without side reactions. Each saddle has a negative curvature in DFT, and was followed down on both sides. A lower path, or another reaction altogether, may exist. Any barrier between the gas and the path's start wasn't searched for in DFT.", "clusters": "A value “on a cluster” is the slab's in ωB97M-V, plus the named method's less ωB97M-V's on C7H21NOSi2, which is cut from each structure around the reacting atoms, with H on its 3 cut bonds. A gas is its own cluster. Those runs are our DFT code's, all-electron and scalar-relativistic, with the functionals in x2c-TZVPPall with added diffuse functions, and with no counterpoise correction. CCSD(T) is on restricted Hartree–Fock orbitals, with a frozen core and frozen natural orbitals, in x2c-TZVPPall, and MP2 adds the step to x2c-QZVPPall with diffuse functions, without extrapolating. Whatever the cluster leaves out, such as most of a molecule's binding by dispersion, stays the hybrid's. As a test of the cut, the change from r²SCAN+rVV10 to ωB97M-V in the barrier differs by 0.11 eV between cluster and slab, or 7% of that value.", "zero_point_terms": "They are harmonic, from the vibrations of 17 atoms at and around the reacting bonds, with all the others held. Each is for r²SCAN+rVV10's own states, and needn't suit a method whose value is between others. None is given for a value whose free molecule isn't wholly among those atoms.", "warnings": "The optimiser's points go through the program's interface for dynamics, which can warn of a trajectory's energy whenever the search jumps to an unrelated structure. A real change of electronic state at a given structure shows against its single point, and is then listed as a doubt."}, "known_errors": ["This sort of step missed our check against measurements. Against 4 measured apparent activation energies, of silanes with silica's OH and of water with Al–CH₃, with zero-point terms added, r²SCAN+rVV10 was off by 0.27 eV on average (31% of their mean size), and too low in 2. On the same structures the error was 0.26 eV (30%) in HSE06-D3(BJ), 0.28 eV (33%) in rev-vdW-DF2, 0.48 eV (56%) in RPBE. Of 5 differences over 0.3 eV between those cases, r²SCAN+rVV10 had the right sign in 3, and was off by 0.45 eV (55%) on average. One reference was measured in supercritical CO₂, and one is our slope through two measured rates. No barrier of a metal precursor, or on a nitride, was checked. As a rough test of energies, one molecule's ligand exchanges in r²SCAN+rVV10 released this share of a whole cycle's measured heat, which includes the film's condensation: 72% for Al₂O₃.", "In 97 random steps of this kind, searched with one potential, a second search with twice the tries found a path more than 0.1 eV lower, or one with no barrier, in 16, where barriers averaged 0.9 eV. Three slower ones hadn't ended, and neither search can find a mechanism that wasn't among its routes.", "On our structures, mostly of non-metals, VASP's single points repeated 133 of r²SCAN+rVV10's barriers to 0.008 eV on average (1% of their mean size), and 159 reaction energies to 0.012 eV (1%). A finer k-mesh moved such values by under 0.01 eV on average (under 1%), and by 0.17 eV at most.", "Energies are electronic ones, extrapolated to no smearing, with no zero-point, thermal or entropy terms and no spin–orbit coupling. They hold for this slab and coverage, and the slab's size wasn't varied for this case."], "doubts": ["Some of these results are doubtful; see the notes after them."], "reacting_bonds": {"site_and_mechanism": "at an OH bonded to one Si, with that group's own hydrogen", "bonds_to_form": ["H99–C103", "Si102–O98"], "bonds_to_break": ["O98–H99", "Si102–C103"]}, "outcome": "One saddle was found on the path.", "values": [{"quantity": "barrier", "definition": "The energy of the saddle less that of the adsorbed complex. The path itself starts 0.29 eV above the latter, and no barrier between those two was calculated.", "eV": {"r²SCAN+rVV10": 1.59, "CCSD(T) on a cluster": 1.79, "HSE06-D3(BJ)": 1.64, "rev-vdW-DF2": 1.53, "RPBE": 1.84, "ωB97M-V": 1.68}, "agreement": "The slab's 4 methods with dispersion span 0.15 eV, or 9% of r²SCAN+rVV10's value.", "zero_point_term_to_add_eV": {"r²SCAN+rVV10": -0.12}}, {"quantity": "saddle's energy from the gas", "definition": "The energy of the saddle less that of the reactants apart. It's negative where the saddle lies below the gas's level.", "eV": {"r²SCAN+rVV10": 0.45, "CCSD(T) on a cluster": 0.69, "HSE06-D3(BJ)": 0.42, "rev-vdW-DF2": 0.42, "RPBE": 1.72, "ωB97M-V": 0.58}, "agreement": "The slab's 4 methods with dispersion agree on the sign, and span 0.16 eV, or 36% of r²SCAN+rVV10's value. RPBE, without dispersion, has the same sign as r²SCAN+rVV10."}, {"quantity": "reverse barrier", "definition": "The energy of the saddle less that of the path's end.", "eV": {"r²SCAN+rVV10": 2.39, "CCSD(T) on a cluster": 2.66, "HSE06-D3(BJ)": 2.35, "rev-vdW-DF2": 2.22, "RPBE": 2.76, "ωB97M-V": 2.53}, "agreement": "The slab's 4 methods with dispersion span 0.31 eV, or 13% of r²SCAN+rVV10's value.", "zero_point_term_to_add_eV": {"r²SCAN+rVV10": -0.1}}, {"quantity": "adsorption energy", "definition": "The energy of the adsorbed complex less that of the reactants apart. It's negative where the gas binds, before it reacts. Only places near the reacting sites were searched.", "eV": {"r²SCAN+rVV10": -1.15, "CCSD(T) on a cluster": -1.1, "HSE06-D3(BJ)": -1.22, "rev-vdW-DF2": -1.11, "RPBE": -0.12, "ωB97M-V": -1.09}, "agreement": "The slab's 4 methods with dispersion agree on the sign, and span 0.13 eV, or 11% of r²SCAN+rVV10's value. RPBE, without dispersion, has the same sign as r²SCAN+rVV10."}, {"quantity": "reaction energy", "definition": "The energy of the products apart less that of the reactants apart. It's negative where the step releases energy. The surface after was relaxed from this path's end, and may not be in its lowest form.", "eV": {"r²SCAN+rVV10": -1.8, "CCSD(T) on a cluster": -1.84, "HSE06-D3(BJ)": -1.8, "rev-vdW-DF2": -1.7, "RPBE": -1.22, "ωB97M-V": -1.82}, "agreement": "The slab's 4 methods with dispersion agree on the sign, and span 0.12 eV, or 7% of r²SCAN+rVV10's value. RPBE, without dispersion, has the same sign as r²SCAN+rVV10."}, {"quantity": "reaction energy to the lowest product found", "definition": "The same equation's energy, to the lowest product of a separate search over sites and conformers, which a learned potential proposed and DFT relaxed. No path to that product was calculated. This case's series take this value. Its route or site, before it relaxed: at an OH bonded to one Si, with that group's own hydrogen. In it O92 is bonded to Si71 and Si102; Si102 is bonded to O92, N118, C103 and C111.", "eV": {"r²SCAN+rVV10": -2.32, "HSE06-D3(BJ)": -2.31, "rev-vdW-DF2": -2.21, "RPBE": -1.23, "ωB97M-V": -2.26}, "agreement": "The slab's 4 methods with dispersion agree on the sign, and span 0.11 eV, or 5% of r²SCAN+rVV10's value. RPBE, without dispersion, has the same sign as r²SCAN+rVV10."}, {"quantity": "reaction energy before anything leaves", "definition": "The energy of the path's end less that of the reactants apart.", "eV": {"r²SCAN+rVV10": -1.94, "CCSD(T) on a cluster": -1.97, "HSE06-D3(BJ)": -1.93, "rev-vdW-DF2": -1.8, "RPBE": -1.04, "ωB97M-V": -1.95}, "agreement": "The slab's 4 methods with dispersion agree on the sign, and span 0.15 eV, or 8% of r²SCAN+rVV10's value. RPBE, without dispersion, has the same sign as r²SCAN+rVV10."}, {"quantity": "desorption energy of what leaves", "definition": "The energy of the products apart less that of the path's end. It includes the surface's relaxation afterwards, and no barrier to it was searched for.", "eV": {"r²SCAN+rVV10": 0.14, "CCSD(T) on a cluster": 0.13, "HSE06-D3(BJ)": 0.13, "rev-vdW-DF2": 0.1, "RPBE": -0.17, "ωB97M-V": 0.13}, "agreement": "The slab's 4 methods with dispersion agree on the sign, and span 0.04 eV, or 29% of r²SCAN+rVV10's value. RPBE, without dispersion, has the opposite sign to r²SCAN+rVV10.", "zero_point_term_to_add_eV": {"r²SCAN+rVV10": -0.05}}], "rate_constants": {"about": "log₁₀ of rates in s⁻¹ over one saddle at one site, by harmonic transition-state theory. Each takes its method's energies, and r²SCAN+rVV10's quantum vibrations of the atoms that the zero-point terms cover, with those under 50 cm⁻¹ raised to that. The spread is that of the methods with dispersion. It isn't the whole error, since tunnelling, other paths, anharmonic motion and the other atoms' entropy are left out. None is given where a barrier is too low for the theory, or from a molecule that the method binds by under 3kT. They haven't been checked against measurements, and aren't rates of growth or etching.", "tables": [{"of": "From the adsorbed complex over the saddle. The molecule can desorb instead, so this doesn't rank gases by how readily they react.", "rates": [{"celsius": 100, "log10_per_second": {"r²SCAN+rVV10": -7.7, "CCSD(T) on a cluster": -10.4, "HSE06-D3(BJ)": -8.3, "rev-vdW-DF2": -6.8, "RPBE": null, "ωB97M-V": -8.8}, "spread_in_decades": 3.6}, {"celsius": 200, "log10_per_second": {"r²SCAN+rVV10": -3.5, "CCSD(T) on a cluster": -5.6, "HSE06-D3(BJ)": -3.9, "rev-vdW-DF2": -2.8, "RPBE": null, "ωB97M-V": -4.3}, "spread_in_decades": 2.8}, {"celsius": 300, "log10_per_second": {"r²SCAN+rVV10": -0.7, "CCSD(T) on a cluster": -2.4, "HSE06-D3(BJ)": -1.1, "rev-vdW-DF2": -0.1, "RPBE": null, "ωB97M-V": -1.4}, "spread_in_decades": 2.3}, {"celsius": 400, "log10_per_second": {"r²SCAN+rVV10": 1.3, "CCSD(T) on a cluster": -0.2, "HSE06-D3(BJ)": 0.9, "rev-vdW-DF2": 1.7, "RPBE": null, "ωB97M-V": 0.6}, "spread_in_decades": 1.9}]}]}, "notes": ["The search met a form of the surface 0.02 eV below the one that it began from, and energies count from the lower. A state that doesn't share that form may be too high by about as much."], "states": {"about": "All of these are r²SCAN+rVV10's, unless a key names another method. An atom's number is its place in the cell, and a bonded neighbour is any atom within about 1.3 times the sum of the covalent radii, which at a saddle can be a mere contact. Energies count from the surface before the step, with any arriving gas far away. An imaginary wavenumber is from DFT's curvature along a direction that the optimiser's model gave, so its size is a lower limit. Stiff vibrations are the harmonic ones above 1300 cm⁻¹, of the atoms around the reacting bonds alone. A slab's gap and edges are those of the whole thin slab at its k-points, surface states and underside included, so they aren't the material's own. Where a molecule has no bound empty level, its LUMO is a state of its box. The dipole is the whole cell's, and is positive where its positive end is on top.", "in_order": [{"state": "the surface before the step", "is": "a minimum", "lengths_Å": {"O98–H99": 0.96}, "stiff_vibrations_per_cm": [3880], "bonded_neighbours_Å": {"O98": "H99 0.96, Si74 1.63", "H99": "O98 0.96"}, "bader_charges_e": {"O98": -1.43, "H99": 0.62}, "gap_eV": {"r²SCAN+rVV10": 6.19, "HSE06-D3(BJ)": 7.32}, "band_edges_from_the_vacuum_eV": {"r²SCAN+rVV10": {"highest_filled": -7.93, "lowest_empty": -1.73}, "HSE06-D3(BJ)": {"highest_filled": -8.87, "lowest_empty": -1.54}}, "dipole_e_Å": -0.34}, {"state": "the arriving gas", "is": "a molecule of SiC₇H₁₇N", "lengths_Å": {"Si102–C103": 1.87}, "bonded_neighbours_Å": {"Si102": "N118 1.73, C107 1.87, C103 1.87, C111 1.88", "C103": "H104 1.09, H106 1.09, H105 1.09, Si102 1.87"}, "bader_charges_e": {"Si102": 3.02, "C103": -0.73}, "homo_lumo_gap_eV": {"r²SCAN+rVV10": 4.8, "HSE06-D3(BJ)": 5.15}}, {"state": "the adsorbed complex", "is": "a minimum off the path, the lowest that was found with the gas whole, which may lie at another site", "energy_eV": -1.15, "lengths_Å": {"Si102–C103": 1.86, "N118–H101": 1.52, "Si102–H101": 2.54}, "bonded_neighbours_Å": {"H101": "O100 1.07", "Si102": "N118 1.77, C103 1.86, C111 1.87, C107 1.87", "C103": "H106 1.09, H104 1.09, H105 1.09, Si102 1.86", "N118": "C119 1.49, C117 1.50, Si102 1.77"}, "bader_charges_e": {"H101": 0.62, "Si102": 3.0, "C103": -0.76, "N118": -1.45, "sum over the atoms from the gas": 0.15}, "gap_eV": {"r²SCAN+rVV10": 4.74, "HSE06-D3(BJ)": 5.65}, "dipole_e_Å": -0.07}, {"state": "the path's start", "is": "a minimum", "energy_eV": -0.86, "lengths_Å": {"H99–C103": 2.32, "Si102–O98": 4.17, "O98–H99": 0.97, "Si102–C103": 1.89}}, {"state": "the saddle", "is": "a saddle", "energy_eV": 0.45, "lengths_Å": {"H99–C103": 1.27, "Si102–O98": 3.19, "O98–H99": 1.41, "Si102–C103": 2.11}, "angles_deg": {"O98–H99–C103": 156, "Si102–C103–H99": 72, "H99–O98–Si102": 30, "C103–Si102–O98": 55}, "imaginary_wavenumber_per_cm": 683, "bonded_neighbours_Å": {"O98": "Si74 1.58", "H99": "C103 1.27", "Si102": "N118 1.69, C111 1.84, C107 1.84, C103 2.11", "C103": "H104 1.09, H106 1.09, H105 1.10, H99 1.27, Si102 2.11"}, "bader_charges_e": {"O98": -1.53, "H99": 0.41, "Si102": 2.97, "C103": -0.64}, "gap_eV": {"r²SCAN+rVV10": 4.25, "HSE06-D3(BJ)": 5.14}, "dipole_e_Å": 0.07}, {"state": "the path's end", "is": "a minimum", "energy_eV": -1.94, "lengths_Å": {"H99–C103": 1.09, "Si102–O98": 1.7, "O98–H99": 2.71, "Si102–C103": 4.48}, "bonded_neighbours_Å": {"O98": "Si74 1.61, Si102 1.70", "H99": "C103 1.09", "Si102": "N118 1.70, O98 1.70, C111 1.85, C107 1.85", "C103": "H104 1.09, H106 1.09, H99 1.09, H105 1.09"}, "bader_charges_e": {"O98": -1.67, "H99": 0.01, "Si102": 3.11, "C103": -0.02}, "gap_eV": {"r²SCAN+rVV10": 3.72, "HSE06-D3(BJ)": 4.65}, "dipole_e_Å": -0.1}, {"state": "the surface after the step", "is": "a minimum", "lengths_Å": {"Si102–O98": 1.7}, "bonded_neighbours_Å": {"O98": "Si74 1.61, Si102 1.70", "Si102": "N118 1.69, O98 1.70, C111 1.85, C107 1.85"}, "bader_charges_e": {"O98": -1.67, "Si102": 3.11}, "gap_eV": {"r²SCAN+rVV10": 3.62, "HSE06-D3(BJ)": 4.53}, "band_edges_from_the_vacuum_eV": {"r²SCAN+rVV10": {"highest_filled": -5.19, "lowest_empty": -1.57}, "HSE06-D3(BJ)": {"highest_filled": -5.9, "lowest_empty": -1.37}}, "dipole_e_Å": -0.21}, {"state": "the leaving gas", "is": "a molecule of CH₄", "lengths_Å": {"H99–C103": 1.09}, "bonded_neighbours_Å": {"H99": "C103 1.09", "C103": "H105 1.09, H104 1.09, H99 1.09, H106 1.09"}, "bader_charges_e": {"H99": -0.01, "C103": 0.02}, "homo_lumo_gap_eV": {"r²SCAN+rVV10": 9.74, "HSE06-D3(BJ)": 10.18}}]}, "structures": {"about": "Positions in Å of the reacting groups and the atoms that hold them, with the vacuum along +z. The slab is periodic in its plane, so two bonded atoms may be printed a cell apart. The minima and saddles are r²SCAN+rVV10's.", "the path's start": "Si74 7.42 1.83 14.85; O98 7.30 2.80 16.15; H99 6.49 2.72 16.68; Si102 3.30 3.99 16.09; C103 4.30 3.04 17.39; H104 3.71 2.84 18.29; H105 4.64 2.07 17.02; H106 5.17 3.64 17.72; C107 1.72 3.01 15.86; H108 1.16 3.01 16.80; H109 1.08 3.45 15.09; H110 1.96 1.98 15.60; C111 4.31 4.08 14.53; H112 3.90 4.80 13.83; H113 5.34 4.38 14.73; H114 4.35 3.11 14.02; C115 3.83 7.53 17.70; C116 2.35 7.35 18.06; C117 2.12 5.87 17.78; N118 2.96 5.59 16.61; C119 4.00 6.63 16.47; H120 4.11 8.56 17.50; H121 4.46 7.16 18.52; H122 2.12 7.62 19.09; H123 1.73 7.95 17.40; H124 2.43 5.28 18.66; H125 1.07 5.64 17.57; H126 3.85 7.20 15.55; H127 5.01 6.22 16.43", "the saddle": "Si74 7.36 1.92 14.88; O98 7.26 2.96 16.07; H99 6.38 3.78 16.79; Si102 4.42 4.39 16.33; C103 6.05 4.67 17.64; H104 5.43 4.45 18.51; H105 7.08 4.46 17.97; H106 6.07 5.73 17.39; C107 3.86 2.65 16.56; H108 3.69 2.41 17.61; H109 2.91 2.51 16.03; H110 4.58 1.93 16.16; C111 4.89 4.96 14.65; H112 4.03 4.80 13.99; H113 5.13 6.02 14.65; H114 5.74 4.42 14.22; C115 2.63 7.54 18.02; C116 1.64 6.43 18.35; C117 2.49 5.17 18.20; N118 3.35 5.48 17.05; C119 3.48 6.94 16.89; H120 2.15 8.47 17.71; H121 3.26 7.76 18.88; H122 1.21 6.53 19.35; H123 0.83 6.41 17.63; H124 3.08 5.00 19.11; H125 1.89 4.28 18.01; H126 3.12 7.24 15.90; H127 4.53 7.27 16.96", "the path's end": "Si74 7.36 1.87 14.85; O98 7.13 2.82 16.13; H99 9.54 2.54 17.35; Si102 5.82 3.26 17.12; C103 10.20 3.06 18.04; H104 10.35 2.45 18.93; H105 11.16 3.28 17.58; H106 9.73 4.00 18.31; C107 4.96 1.69 17.60; H108 5.65 0.96 18.02; H109 4.19 1.90 18.36; H110 4.47 1.23 16.75; C111 4.80 4.41 16.08; H112 3.88 4.69 16.59; H113 5.34 5.33 15.85; H114 4.53 3.94 15.13; C115 7.33 5.70 19.94; C116 6.78 4.55 20.77; C117 6.77 3.41 19.75; N118 6.40 4.06 18.49; C119 6.66 5.51 18.58; H120 7.13 6.68 20.37; H121 8.42 5.59 19.84; H122 7.37 4.32 21.65; H123 5.75 4.77 21.08; H124 7.77 2.95 19.70; H125 6.06 2.62 20.01; H126 5.71 6.07 18.53; H127 7.28 5.87 17.76"}, "notes_on_the_results": {"doubts": ["One of the potential's lowest adsorbed complexes reacted as DFT relaxed it, by this step or another, so there may be a way with no barrier, or a deeper well before the saddle."]}, "run_times": ["search for the step's paths with the learned potential PET-MAD and D3(BJ) (127 atoms): 5,033 s on 16 vCPUs (AMD EPYC).", "first guesses at the step's saddles with the learned potential PET-MAD and D3(BJ) (127 atoms): 733 s on 16 vCPUs (AMD EPYC).", "searches for saddles and their ends with a learned potential, and not DFT, 3 runs (127 atoms): 52 to 408 s each on one shared H100.", "turning groups about their bonds, with no energies: 2 s on 4 vCPUs (Intel Xeon).", "relaxations with a learned potential, and not DFT, 2 runs (122 to 127 atoms): 61 to 84 s each on one shared H100.", "checks of the proposed structures with the learned potential PET-MAD and D3(BJ), 2 runs (127 atoms): 45 to 293 s each on 8 vCPUs (AMD EPYC).", "r²SCAN+rVV10 relaxation in our DFT code, with the learned potential PET-MAD choosing the steps, 12 runs (101 to 127 atoms): 30 to 185 s each on 16 vCPUs (AMD EPYC, Intel Xeon).", "r²SCAN+rVV10 single point in our DFT code, with a search for lower electronic states, 15 runs (101 to 127 atoms): 40 to 74 s each on 16 vCPUs (AMD EPYC).", "r²SCAN+rVV10 relaxation of a molecule in our DFT code, with the learned potential PET-MAD choosing the steps, 3 runs (5 to 26 atoms): 16 to 70 s each on 8 vCPUs (AMD EPYC).", "r²SCAN+rVV10 single point of a molecule in our DFT code, with a search for lower electronic states, 3 runs (5 to 26 atoms): 15 to 56 s each on 8 vCPUs (AMD EPYC).", "r²SCAN+rVV10 search for saddles and their ends in our DFT code, with the learned potential PET-MAD choosing the steps (127 atoms): 1,499 s on 16 vCPUs (Intel Xeon).", "search for the lowest product with the learned potential PET-MAD and D3(BJ) (127 atoms): 603 s on 16 vCPUs (AMD EPYC).", "rev-vdW-DF2 single point in our DFT code, with a search for lower electronic states, 2 runs (101 to 122 atoms): 28 to 32 s each on 16 vCPUs (AMD EPYC).", "RPBE single point in our DFT code, with a search for lower electronic states, 2 runs (101 to 122 atoms): 34 to 56 s each on 16 vCPUs (AMD EPYC, Intel Xeon).", "HSE06-D3(BJ) single point in our DFT code, with a search for lower electronic states, 2 runs (101 to 122 atoms): 12 to 14 s each on one H200.", "ωB97M-V single point in our DFT code, with a search for lower electronic states, 2 runs (101 to 122 atoms): 24 s each on one H200.", "rev-vdW-DF2 single point of a molecule in our DFT code, with a search for lower electronic states, 2 runs (5 to 26 atoms): 13 to 54 s each on 8 vCPUs (AMD EPYC, Intel Xeon).", "RPBE single point of a molecule in our DFT code, with a search for lower electronic states, 2 runs (5 to 26 atoms): 7 to 33 s each on 8 vCPUs (AMD EPYC, Intel Xeon).", "HSE06-D3(BJ) single point of a molecule in our DFT code, with a search for lower electronic states (26 atoms): 10 s on one H200.", "ωB97M-V single point of a molecule in our DFT code, with a search for lower electronic states (26 atoms): 15 s on one H200.", "HSE06-D3(BJ) single point of a molecule in our DFT code, with a search for lower electronic states (5 atoms): 13 s on 8 vCPUs (AMD EPYC).", "ωB97M-V single point of a molecule in our DFT code, with a search for lower electronic states (5 atoms): 31 s on 8 vCPUs (AMD EPYC).", "rev-vdW-DF2 single points on 4 structures in our DFT code, with a search for lower electronic states (127 atoms): 269 s on 16 vCPUs (AMD EPYC).", "RPBE single points on 4 structures in our DFT code, with a search for lower electronic states (127 atoms): 99 s on 16 vCPUs (AMD EPYC).", "HSE06-D3(BJ) single points on 4 structures in our DFT code, with a search for lower electronic states (127 atoms): 52 s on one H200.", "ωB97M-V single points on 4 structures in our DFT code, with a search for lower electronic states (127 atoms): 91 s on one H200.", "r²SCAN+rVV10 force constants by finite differences in our DFT code, 5 runs (101 to 127 atoms): 129 to 1,285 s each on 16 vCPUs (AMD EPYC).", "r²SCAN+rVV10 force constants by finite differences in our DFT code, 2 runs (5 to 26 atoms): 55 to 737 s each on 8 vCPUs (AMD EPYC).", "single points of a molecule or a capped cluster in HSE06-D3(BJ), ωB97M-V, r²SCAN+rVV10, in a triple-zeta basis, in our DFT code, 7 runs (5 to 32 atoms): 7 to 37 s each on 8 vCPUs (AMD EPYC).", "CCSD(T) of a molecule or a capped cluster in a triple-zeta basis, with MP2 in a quadruple-zeta one, in our DFT code, 2 runs (5 to 6 atoms): 7 s each on 8 vCPUs (AMD EPYC).", "CCSD(T) of a molecule or a capped cluster in a triple-zeta basis, with MP2 in a quadruple-zeta one, in our DFT code (26 atoms): 237 s on 16 vCPUs (AMD EPYC).", "CCSD(T) of a molecule or a capped cluster in a triple-zeta basis, with MP2 in a quadruple-zeta one, in our DFT code, 4 runs (27 to 32 atoms): 99 to 208 s each on 32 vCPUs (AMD EPYC)."]}